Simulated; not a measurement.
{"formula": "CuAl2O4", "space_group": "Fd-3m", "property": "barrier to an ion's migration", "of": {"ion": "Cu", "charge": 2, "mechanism": "vacancy", "path": "the easiest"}, "method": {"name": "r²SCAN in a supercell, on paths from nudged elastic bands in the learned potential PET-OMat", "program": "The DFT code, with UPET 0.3.1 and ASE 3.30 for the paths", "known_error": "For doubly charged ions in magnets we have compared only two barriers with measurements, and r²SCAN+U was within the measured range for Co in CoO, and 0.4 eV above it for Ni in NiO, where half of that came from a saddle that ended in a higher electronic state."}, "notes": ["The barrier is the least energy, above the lowest form of one isolated vacancy, at which the hops that were found join into an endless path. The energy to make the vacancy, its binding to other defects, and zero-point motion are left out.", "The potential's own figures and the hops' lengths come from structures that the learned potential PET-OMat relaxed and DFT didn't. The potential was trained on PBE, and has no notion of charge.", "Fixed settings of the search for hops, unless a run says otherwise: BFGS relaxes the defect's forms to 0.015 eV/Å or for 150 steps, whichever comes first. Each hop is first relaxed halfway along, in up to 5 of the roomiest ways past the atoms in between. Only hops that may bear on a barrier, and a few more, get a band, by one of those ways. Another way gets one only if its middle lies below that band's top, so a lower way can be missed. A band starts with 5 to 9 images between its ends, and has springs of 1 eV/Å² and the improved tangent. FIRE moves it to 0.3 eV/Å or for 25 steps, and then, with its top image climbing and looser limits for the others, to 0.04 eV/Å or for 80 steps. A band that passes a resting place is split there. A top image that hasn't settled is then moved on its own, by BFGS. A hop is given up if its ends relax to other places, if over 0.12 eV/Å is left on its top image, or if an atom jumps over 2.2 Å between images. In a larger cell BFGS relaxes each form and saddle to 0.01 eV/Å or for 110 steps, with a saddle kept from moving along its band. Any band still running 120 minutes into the search is stopped, and so is any relaxation at 180 minutes.", "Fixed settings of DFT's correction of a hop: it takes up to 10 quasi-Newton steps, which start from the potential's force constants and move no atom over 0.2 Å. They end once the next is predicted to change the energy by under 0.02 eV, or 0.06 after the last that is allowed, and that change is added. A saddle whose first forces reach 0.15 eV/Å (rms) is also tested by a step off it, if any step is left.", "The remaining notes are on the crystal's structure and ground state.", "A real form can lie above another if it is made at high pressure or temperature. DFT can also misrank two forms, as r²SCAN puts rutile above anatase, and hcp Co above bcc.", "r²SCAN can choose the wrong magnetic order, or give one to a crystal that really has none."], "caution": "Some of these results are doubtful; see the notes after them.", "values": {"barrier_eV": 0.54, "path_crosses_the_crystal": "in all three directions", "hops_calculated_in_DFT": [{"between": "the split vacancy and the plain vacancy", "length_Å": 1.75, "direction": "along ⟨111⟩", "saddle_above_the_lowest_form_eV": 0.54}], "energy_above_the_lowest_form_eV": {"the split vacancy": 0.0, "the plain vacancy": 0.13}, "neighbours_of_the_moving_ion": {"at_the_limiting_saddle": "3 O at 1.88 to 1.92 Å", "nearest_other_atom_there": "O at 2.53 Å", "nearest_O_there_had_they_not_moved": "1.82 to 1.90 Å", "nearest_O_when_it_is_on_its_lattice_site": "4 at 1.95 Å"}, "by_the_learned_potential_alone": {"barrier_without_size_correction_eV": 0.62, "energies_along_the_limiting_hop_without_size_correction_eV": [0.16, 0.34, 0.62, 0.55, 0.35, 0.12, 0.0], "limiting_hop_bows_by_Å": 0.0}}, "structure": {"origin_choice": 2, "cell": {"a": 8.079}, "sites": [["Cu", "8a", 0.125, 0.125, 0.125], ["Al", "16d", 0.5, 0.5, 0.5], ["O", "32e", 0.2643, 0.2643, 0.2643]], "relaxed_in": "r²SCAN", "starting_structure": "a calculated one from the Materials Project"}, "ground_state": {"method": "r²SCAN", "program": "dft", "energy_above_hull_meV_per_atom": 73, "magnetic_order": "antiferromagnetic"}, "notes_on_the_results": {"notes": ["The supercell has 112 atoms and repeats every 11.4 Å, with the crystal's lattice held. The vacancy is made by removing Cu²⁺, against a uniform background charge, so no polaron goes with it. The crystal's gap is too narrow to tell whether the vacancy keeps that charge, or passes some of it to the bands.", "As the potential relaxes it in this supercell, without DFT, the vacancy is lowest on a single site. It is 0.16 eV higher when split, with one Cu between two empty sites that lie 3.50 Å apart (that Cu has 6 O at 2.07 Å and 6 Al at 2.87 Å).", "The potential's figures are counted from its own lowest form, which it puts 0.16 eV below the one that is lowest in r²SCAN.", "The barrier isn't corrected for the strain between the defect and its periodic copies, which is often worth 0.1 eV. The potential's correction, from a cell of 224 atoms (11.4 Å), wasn't applied, since the potential misses r²SCAN's energy for a form or saddle here by over 0.2 eV.", "The supercell's net moment is 1.5 μB with the vacancy at rest, and 1.0 at the saddle, where the moving Cu has 0.7. Each was started from one pattern of spins, and other states of the spins or orbitals, which weren't searched, could shift the barrier. Hops that differ only in the spins of their two sites count as one, so another of them may be lower.", "On the potential's vacancy and saddle, r²SCAN found forces of 0.42 eV/Å (rms). Relaxing them in r²SCAN moved atoms by up to 0.17 Å. That took 2 steps for the vacancy and 5 steps for the saddle.", "For such a defect a potential can be much farther from DFT than for a simple ion in a salt. To the potential this lattice is squeezed, with a mean pressure of 5.8 GPa, which can shift its own values. PET-OMat takes no spins as input, and learned mostly from parallel ones.", "In the supercell the potential has 0.62 eV for the saddle that limits its own easiest path, and on the same structures, with no atom moved, a second potential, MACE-MPA-0, has 0.54 eV.", "The search follows a limited number of forms and hops, and can miss a lower path. Of 2 candidate hops, 1 was followed to a saddle.", "The remaining notes are on the crystal's structure and ground state.", "Another structure of this formula, one from the Materials Project in space group Cm, lies 8 meV per atom below the crystal.", "A distortion to a lower symmetry strains the crystal by up to 2.4% and shifts atoms by up to 0.05 Å, which is averaged out in the structure that is given.", "Without a U, the gap in r²SCAN of a compound with moments on an open d shell can be several times too narrow."]}, "run_times": {"this_property": ["The learned potential PET-OMat, relaxations and nudged elastic bands for a vacancy's hops, then single points of the smaller cell in MACE-MPA-0 (111 atoms, at least 1 path, minima and saddles relaxed again with 223 atoms): 1.8 min on 16 vCPUs (AMD EPYC).", "The learned potential PET-OMat, finite-difference Hessian to precondition DFT's steps, 3 runs (111 atoms): 2.4 to 3.5 min each on 4 vCPUs (AMD EPYC), summing to 9.4 min.", "r²SCAN single point, 16 runs (111 atoms, 4 k-points, spin-polarised, charged cell): 31 to 93 s each on 16 vCPUs (AMD EPYC), summing to 11 min.", "Together these used 4.1 vCPU-hours."]}}